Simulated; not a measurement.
{"material": "amorphous SiO₂/largely crystalline HfO₂ with an oxide layer of Ti, at 3.6×10¹⁴ cations/cm²", "family": "thinner and thicker dipole layers between amorphous silica and largely crystalline hafnia", "design": {"dopant": "Ti", "codopant": null, "share": 50, "cations": 4}, "added_cations_1e14_per_cm2": {"Ti": 3.63}, "method": "Learned potentials made this structure. NEP89 quenched the two films, and PET-MAD relaxed them, and then, with every mass set to 25 u, melted the middle of the stack at 5000 K, held it at 3200 K for 4.5 ps, cooled it to 1400 K in 9 ps and then to 100 K, and relaxed it. r²SCAN at 500 eV (PAW, Γ point, dipole correction) then relaxed it for up to 12 steps, towards 0.12 eV/Å. Atoms tagged 0 stayed where the potentials put them, and those tagged 2 moved as one body. The undoped stacks' and crystalline oxides' values were calculated beforehand in the DFT code, with the same PAW files. A threshold shift is the vacuum step of a blank, which is the same stack with a layer of HfO₂, less this stack's. The blank's layer has as many cations as this one. What HSE06 adds to the blank is taken from a blank with eight. No cell was tested for whether bonds still join the silica to the hafnia.", "check_against_measurements": "At this dose the method failed its check. With La, Al and Y, mean shifts from the blank were 0.165 V off, where predicting no shift gives 0.166, though the three came out in the measured order. From the stack with no layer, which wasn't the check's zero, they were 0.05 V off. The measured values were interpolated or scaled from other doses, and the other elements and quantities are unchecked at this one. Measured with Ti alone, in other stacks: about +0.25 V for 1 nm of its oxide (Maeng et al., Applied Physics Letters 96, 082905, 2010).", "limits": "There is no silicon channel, gate metal or fixed charge, and the layer was put at the interface by hand. The potentials have no explicit long-range electrostatics. PET-MAD's energies favour large dipoles more than r²SCAN's do, so it probably exaggerates differences between layers. The slab's free faces can set its gap. The melt's height is fixed by an assumed volume for each oxide, which the added thickness mostly repeats.", "note": "This is one small glass. Its step scatters from glass to glass by 0.6 to 1.2 V, depending on the layer, so only the mean of many is a prediction. A state's shares are as the DFT code divides it among the atoms, and another division would give other shares.", "zero_of_the_shifts": "The blank only adds HfO₂ to HfO₂, which should shift nothing, yet its vacuum step lies 0.21 ± 0.05 V from that of the stack with no layer, for an unknown cause. So the zero of these shifts is unsure by about that much, and those from the blank were mostly more negative than the measured ones. This layer's mean shift is negative from the blank and positive from the stack with no layer, so the calculation doesn't show which way it moves a threshold.", "threshold_shift_of_all_cells_V": {"mean": -0.083, "standard_error": 0.065, "cells": 126, "mean_from_the_stack_with_no_layer": 0.122}, "r2SCAN": {"vacuum_step_hafnia_less_silica_eV": -1.557, "slab_gap_eV": 3.359, "highest_filled_state_shares": {"Si": 0.0, "O": 0.95, "Hf": 0.05, "Ti": 0.0}, "lowest_empty_state_shares": {"Si": 0.0, "O": 0.41, "Hf": 0.53, "Ti": 0.06}, "threshold_shift_V": -0.612, "largest_force_left_eV_per_angstrom": 0.315, "dopants": {"Ti": {"effective_coordination_number": 4.46, "oxygen_bond_angstrom": 1.875, "share_of_its_oxygens_on_Si": 0.35, "share_of_its_oxygens_on_Hf": 0.8}}, "Si_O_Si_bridges": 41, "oxygens_on_one_Si": 14, "O_O_bonds": 0}, "structure_from_the_learned_potentials": {"cell_angstrom": [10.5, 10.5, 28.0], "elements": "Si Si O O Si O Si O Si Si O O O O O O Si O O Si O O Si O O O O O Si O O O O Si O O Si Si O O Si O Si Si O O Si Si O O O O O O Si O O O O O O O Si O O Si O Si Si O O Si O O O O O O Hf O Hf O O O Hf O O O O O O O Hf O O Hf O O O Hf O Hf Hf Hf Hf O Hf O Hf Hf O Hf O O O O O Hf O O Hf Hf O O Hf Hf O O O O O O O O O Hf Hf O O O Hf O Hf Hf O O O O Ti O O Ti O Ti Ti O", "tags": "010100001110000111011110010011111110011000011100010101100011100111101110222111122111211111221222111121221221211221212112212121111211122211211112111111111111", "positions_angstrom": [[4.026, 0.804, 6.122], [8.926, 4.544, 10.448], [7.85, 9.579, 5.276], [9.864, 8.384, 11.216], [6.425, 9.243, 6.034], [7.815, 1.216, 8.49], [9.622, 6.257, 5.951], [5.628, 2.714, 8.77], [4.809, 7.86, 10.583], [2.805, 2.323, 10.671], [1.738, 4.886, 12.802], [0.784, 2.546, 5.431], [5.471, 4.987, 5.482], [0.204, 5.222, 5.251], [9.85, 6.064, 7.57], [3.626, 7.742, 9.474], [6.963, 2.107, 9.573], [1.829, 9.575, 9.156], [6.724, 6.075, 7.543], [6.686, 6.155, 9.161], [10.3, 4.366, 9.6], [3.542, 3.704, 10.212], [0.143, 5.37, 13.039], [9.876, 7.841, 5.604], [8.093, 5.905, 5.442], [4.997, 9.384, 11.089], [2.8, 4.302, 5.37], [1.184, 4.244, 7.444], [6.174, 4.625, 14.619], [7.961, 3.236, 10.247], [1.308, 6.622, 9.072], [1.972, 1.851, 9.375], [3.864, 1.17, 10.953], [4.672, 3.986, 9.066], [5.604, 5.097, 9.725], [3.598, 0.368, 7.656], [8.024, 10.09, 8.4], [2.046, 8.012, 9.677], [6.165, 7.544, 9.75], [4.524, 2.376, 5.966], [1.084, 0.961, 5.734], [5.212, 10.276, 5.65], [9.383, 9.387, 5.846], [8.487, 9.21, 11.366], [9.518, 4.896, 11.936], [6.423, 1.17, 10.79], [1.238, 4.073, 5.832], [2.177, 0.593, 8.444], [4.113, 4.438, 7.623], [2.37, 2.759, 14.764], [6.049, 7.687, 5.635], [4.425, 6.848, 11.788], [2.629, 0.649, 5.254], [5.239, 0.572, 13.111], [4.939, 10.235, 14.478], [6.734, 9.429, 7.636], [9.28, 9.691, 7.451], [1.032, 0.646, 7.322], [8.107, 5.807, 9.857], [1.814, 2.418, 11.906], [1.825, 8.027, 11.323], [10.432, 10.447, 5.153], [4.257, 4.004, 6.066], [7.438, 8.293, 12.155], [5.847, 0.311, 15.697], [0.55, 8.251, 12.293], [8.077, 9.523, 9.866], [0.467, 5.274, 8.464], [5.168, 0.419, 11.504], [9.311, 9.829, 17.782], [0.536, 9.512, 13.329], [6.55, 6.152, 5.949], [5.484, 9.791, 22.035], [7.95, 8.372, 20.692], [2.935, 9.915, 22.148], [10.363, 4.365, 14.308], [0.084, 1.199, 20.037], [5.442, 8.252, 19.929], [3.796, 5.662, 13.23], [10.458, 9.943, 22.191], [9.786, 1.368, 21.838], [10.124, 2.873, 17.173], [0.176, 8.232, 20.107], [3.717, 0.949, 17.449], [9.553, 4.706, 21.706], [6.99, 8.169, 16.488], [8.792, 0.077, 12.215], [9.539, 6.718, 17.698], [3.372, 10.33, 14.933], [0.169, 4.798, 19.945], [3.046, 6.572, 22.076], [7.974, 4.52, 20.522], [5.68, 1.606, 18.028], [0.55, 3.031, 21.985], [8.419, 6.398, 22.166], [6.706, 9.976, 20.465], [3.821, 8.653, 17.132], [8.29, 9.478, 14.575], [5.284, 5.229, 20.054], [0.149, 4.799, 17.812], [5.514, 1.316, 20.23], [5.551, 8.049, 17.905], [4.189, 8.255, 21.587], [1.879, 3.027, 20.459], [0.205, 8.319, 17.966], [2.702, 8.282, 20.172], [1.591, 9.978, 20.542], [3.175, 6.64, 14.733], [4.241, 1.068, 21.839], [10.492, 1.038, 17.829], [8.887, 4.674, 16.648], [9.611, 8.047, 21.743], [0.359, 6.458, 22.047], [6.919, 6.44, 18.483], [2.78, 4.82, 20.232], [5.309, 8.694, 14.236], [5.767, 1.759, 22.847], [5.657, 4.746, 18.099], [1.4, 0.998, 16.444], [8.637, 2.978, 22.547], [6.915, 6.347, 20.649], [9.038, 2.99, 15.372], [8.025, 0.888, 21.117], [1.612, 2.908, 18.473], [4.309, 4.956, 21.741], [2.658, 2.738, 16.746], [4.692, 4.116, 14.184], [6.406, 10.057, 18.371], [1.454, 6.632, 18.398], [3.466, 3.032, 21.91], [9.294, 0.901, 15.696], [1.401, 8.413, 16.388], [4.541, 3.287, 17.224], [5.538, 6.784, 22.023], [2.719, 1.164, 20.318], [1.673, 6.482, 20.478], [7.69, 10.276, 16.412], [7.445, 1.694, 17.112], [5.998, 4.311, 22.527], [6.426, 3.174, 19.023], [7.053, 7.827, 13.999], [1.826, 4.816, 16.657], [2.71, 6.777, 16.632], [6.827, 2.825, 21.608], [8.457, 6.675, 14.94], [6.376, 5.193, 16.182], [4.348, 6.311, 17.7], [0.234, 6.952, 13.226], [2.717, 10.11, 16.598], [10.169, 1.972, 13.766], [7.358, 3.533, 14.472], [8.035, 6.327, 16.59], [1.387, 10.012, 18.496], [9.648, 0.102, 13.816], [1.219, 3.01, 13.504], [6.127, 5.994, 13.714]]}, "structure_after_r2SCAN": {"cell_angstrom": [10.5, 10.5, 28.0], "elements": "Si Si O O Si O Si O Si Si O O O O O O Si O O Si O O Si O O O O O Si O O O O Si O O Si Si O O Si O Si Si O O Si Si O O O O O O Si O O O O O O O Si O O Si O Si Si O O Si O O O O O O Hf O Hf O O O Hf O O O O O O O Hf O O Hf O O O Hf O Hf Hf Hf Hf O Hf O Hf Hf O Hf O O O O O Hf O O Hf Hf O O Hf Hf O O O O O O O O O Hf Hf O O O Hf O Hf Hf O O O O Ti O O Ti O Ti Ti O", "tags": "010100001110000111011110010011111110011000011100010101100011100111101110222111122111211111221222111121221221211221212112212121111211122211211112111111111111", "positions_angstrom": [[4.026, 0.804, 6.122], [8.91, 4.55, 10.41], [7.85, 9.579, 5.276], [9.897, 8.364, 11.169], [6.425, 9.243, 6.034], [7.815, 1.216, 8.49], [9.622, 6.257, 5.951], [5.628, 2.714, 8.77], [4.827, 7.919, 10.555], [2.842, 2.306, 10.631], [1.725, 4.833, 12.683], [0.784, 2.546, 5.431], [5.471, 4.987, 5.482], [0.204, 5.222, 5.251], [9.85, 6.064, 7.57], [3.64, 7.832, 9.449], [6.962, 2.108, 9.565], [1.807, 9.599, 9.174], [6.724, 6.075, 7.543], [6.682, 6.174, 9.152], [10.297, 4.364, 9.591], [3.577, 3.704, 10.231], [0.156, 5.337, 12.95], [9.876, 7.841, 5.604], [8.093, 5.905, 5.442], [5.077, 9.402, 11.158], [2.8, 4.302, 5.37], [1.184, 4.244, 7.444], [6.062, 4.486, 14.445], [7.955, 3.248, 10.212], [1.328, 6.618, 9.076], [1.999, 1.885, 9.332], [3.884, 1.138, 10.897], [4.689, 3.995, 9.062], [5.604, 5.115, 9.725], [3.598, 0.368, 7.656], [8.024, 10.09, 8.4], [2.051, 8.028, 9.668], [6.166, 7.573, 9.713], [4.524, 2.376, 5.966], [1.084, 0.961, 5.734], [5.212, 10.276, 5.65], [9.383, 9.387, 5.846], [8.475, 9.099, 11.333], [9.486, 4.881, 11.903], [6.446, 1.198, 10.807], [1.238, 4.073, 5.832], [2.177, 0.593, 8.444], [4.113, 4.438, 7.623], [2.346, 2.558, 14.685], [6.049, 7.687, 5.635], [4.427, 6.886, 11.73], [2.629, 0.649, 5.254], [5.23, 0.687, 13.132], [4.956, 10.36, 14.508], [6.734, 9.429, 7.636], [9.28, 9.691, 7.451], [1.032, 0.646, 7.322], [8.106, 5.825, 9.839], [1.84, 2.359, 11.853], [1.852, 8.023, 11.317], [10.432, 10.447, 5.153], [4.257, 4.004, 6.066], [7.486, 8.108, 12.11], [5.815, 0.507, 15.789], [0.565, 8.235, 12.268], [8.068, 9.496, 9.856], [0.467, 5.274, 8.464], [5.194, 0.458, 11.525], [9.277, 9.514, 17.412], [0.53, 9.485, 13.306], [6.55, 6.152, 5.949], [5.272, 9.533, 21.923], [7.738, 8.114, 20.58], [2.722, 9.657, 22.036], [10.378, 4.323, 14.212], [-0.167, 0.985, 19.906], [5.232, 7.952, 19.831], [3.782, 5.592, 13.057], [10.245, 9.684, 22.079], [9.574, 1.11, 21.726], [10.23, 2.672, 16.738], [-0.04, 7.954, 19.992], [3.524, 0.691, 17.451], [9.34, 4.448, 21.593], [6.88, 7.92, 16.403], [8.684, -0.038, 12.224], [9.415, 6.467, 17.577], [3.386, 10.28, 14.917], [-0.041, 4.557, 19.827], [2.833, 6.314, 21.964], [7.762, 4.262, 20.409], [5.624, 1.307, 17.882], [0.337, 2.773, 21.873], [8.206, 6.14, 22.054], [6.493, 9.718, 20.353], [3.7, 8.408, 16.992], [8.395, 9.194, 14.563], [5.105, 4.892, 19.94], [0.034, 4.55, 17.698], [5.301, 1.058, 20.117], [5.392, 7.781, 17.806], [3.977, 7.996, 21.474], [1.666, 2.769, 20.347], [0.117, 8.072, 17.828], [2.489, 8.023, 20.06], [1.378, 9.72, 20.43], [3.184, 6.457, 14.639], [4.028, 0.81, 21.727], [10.159, 0.887, 17.725], [8.699, 4.359, 16.645], [9.399, 7.789, 21.631], [0.146, 6.2, 21.935], [6.742, 6.158, 18.368], [2.567, 4.561, 20.119], [5.51, 8.872, 14.295], [5.554, 1.5, 22.735], [5.436, 4.468, 17.941], [1.173, 0.671, 16.359], [8.424, 2.72, 22.435], [6.703, 6.088, 20.536], [9.012, 2.948, 15.08], [7.812, 0.63, 21.005], [1.34, 2.686, 18.389], [4.096, 4.697, 21.628], [2.418, 2.454, 16.671], [4.63, 3.958, 13.886], [6.142, 9.719, 18.267], [1.306, 6.353, 18.277], [3.253, 2.774, 21.798], [8.842, 0.912, 15.401], [1.31, 8.153, 16.265], [4.329, 3.003, 17.096], [5.325, 6.526, 21.911], [2.507, 0.905, 20.206], [1.46, 6.224, 20.366], [7.602, 9.979, 16.335], [7.744, 1.069, 17.656], [5.785, 4.053, 22.415], [6.316, 2.91, 18.763], [7.045, 7.686, 13.957], [1.726, 4.576, 16.552], [2.588, 6.53, 16.503], [6.614, 2.567, 21.495], [8.339, 6.39, 14.882], [6.196, 4.934, 16.047], [4.17, 6.062, 17.616], [0.244, 6.914, 13.176], [2.592, 9.897, 16.515], [10.211, 1.874, 13.652], [7.304, 3.481, 14.228], [7.904, 6.052, 16.54], [1.15, 9.789, 18.418], [9.57, 0.009, 13.779], [1.227, 2.935, 13.429], [5.987, 5.934, 13.655]]}, "run_times": ["melt and quench of 2 cells with the learned potential PET-MAD, 64 runs (156 atoms): 2,020 to 5,730 s each on 4 vCPUs (AMD EPYC, Intel Xeon).", "r²SCAN relaxation, 128 runs (156 atoms): 102 to 724 s each on 16 vCPUs (AMD EPYC, Intel Xeon).", "HSE06 single point, 4 runs (156 atoms): 364 to 575 s each on 16 vCPUs (AMD EPYC)."]}